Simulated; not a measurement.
{"formula": "Sr3V2O8", "space_group": "R-3m", "property": "Bader charges", "method": {"name": "r²SCAN, with Bader's analysis of the density", "program": "our DFT code", "known_error": "In our tests on over 100 crystals, our DFT code's and VASP's mean charges of an element differed by 0.01 e in the median, and by about 0.3 e at most, in perchlorates, where our DFT code's match a calculation with all the electrons."}, "notes": ["A Bader charge is not an oxidation state: in a salt it's usually smaller, and in an alloy it also counts how the atoms share the space.", "Our own script averages the atoms' charges, and gives any maximum of the density on a bond between two like atoms of a non-metal or metalloid to those atoms.", "The remaining notes are on the crystal's structure and ground state.", "In our tests on thirteen oxides of pentavalent V, the gap in r²SCAN was from 13% narrower than the measured one to 30% wider, and more often wider."], "values": {"mean_charges_e": {"Sr": 1.66, "V": 2.23, "O": -1.18}, "mean_basin_volumes_Å3": {"Sr": 16.5, "V": 7.2, "O": 14.9}}, "structure": {"cell": {"a": 5.609, "c": 20.119}, "sites": [["Sr", "3a", 0, 0, 0], ["Sr", "6c", 0, 0, 0.202], ["V", "6c", 0, 0, 0.4061], ["O", "6c", 0, 0, 0.3219], ["O", "18h", 0.1659, 0.8341, 0.5652]], "relaxed_in": "r²SCAN", "starting_structure": "a calculated one from the Open Quantum Materials Database"}, "ground_state": {"method": "r²SCAN", "program": "our DFT code", "energy_above_hull_meV_per_atom": 0, "magnetic_order": "none"}, "notes_on_the_results": {"notes": ["The remaining notes are on the crystal's structure and ground state.", "The crystal's relaxation began in space group C2 with 13 atoms in the primitive cell, and ended within 0.03 Å of the higher symmetry of space group R-3m."]}, "run_times": {"this_property": ["Our DFT code, r²SCAN single point with Bader charges (13 atoms, 240 k-points): 27 s on 4 vCPUs (AMD EPYC)."]}}